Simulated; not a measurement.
{"formula": "AgGaTe2", "space_group": "I-42d", "property": "Seebeck coefficient against doping and temperature", "of": {"carriers": "holes"}, "method": {"name": "Boltzmann equation at a constant relaxation time, on r²SCAN's bands with spin–orbit coupling and without rVV10", "program": "The DFT code and BoltzTraP2 26.3.1", "known_error": "In our tests on 18 doped crystals with gaps under 1 eV in r²SCAN, it missed 76 measured coefficients by 24 μV/K in the median, and nine in ten by under 100."}, "notes": ["BoltzTraP2 interpolated the bands from 111 k-points that symmetry leaves distinct, and misses further points near the edges by about 2 meV.", "Each mass is that of one parabolic band with as many holes and the same conductivity or Seebeck coefficient. Those are of the holes alone, and count the undoped crystal's own among them.", "The values without an axis are for grains of all orientations side by side.", "While one sign of carrier conducts, the coefficient depends on how the relaxation time changes with energy, and not on its length. The second set of values has scattering in proportion to the density of states, which in doped crystals missed measurements by more, nearly always falling short, and sometimes had the wrong sign.", "Doping only moves the Fermi level in the static crystal's bands, which is crude at 10²¹ per cm³. Phonon drag and polarons are left out, and whether the crystal can be so doped or so heated isn't calculated.", "The remaining notes are on the crystal's structure and ground state.", "r²SCAN+rVV10 puts Cu's and Ag's filled d levels too high, so such a compound's gap is typically 0.6 to 1.1 eV too narrow, and can close.", "With spin–orbit coupling a gap in r²SCAN+rVV10 is usually too narrow, so it needn't be nearer the real one than the gap without."], "caution": "Some of these results are doubtful; see the notes after them.", "values": {"net_doping_per_cm3": [1e+18, 1e+19, 1e+20, 1e+21], "seebeck_coefficient_microvolt_per_K": {"300 K": [370, 199, 94, 31], "600 K": [515, 325, 166, 61], "900 K": [329, 397, 221, 88]}, "seebeck_coefficient_with_scattering_by_density_of_states_microvolt_per_K": {"300 K": [268, 101, 37, 0], "600 K": [378, 210, 78, 5], "900 K": [-308, 235, 121, 15]}, "seebeck_coefficient_by_axis_microvolt_per_K": {"a": {"300 K": [401, 224, 98, 29], "600 K": [531, 339, 169, 57], "900 K": [333, 403, 222, 82]}, "c": {"300 K": [338, 169, 86, 34], "600 K": [489, 302, 159, 68], "900 K": [321, 387, 220, 97]}}, "conductivity_over_relaxation_time_1e18_per_ohm_m_s": {"300 K": [0.078, 0.7, 5.5, 39], "600 K": [0.06, 0.58, 5.2, 37], "900 K": [0.071, 0.51, 4.7, 34]}, "conductivity_over_relaxation_time_by_axis_1e18_per_ohm_m_s": {"a": {"300 K": [0.059, 0.58, 5.5, 38], "600 K": [0.055, 0.54, 5.2, 36], "900 K": [0.069, 0.49, 4.7, 33]}, "c": {"300 K": [0.12, 0.94, 5.5, 40], "600 K": [0.07, 0.67, 5.3, 39], "900 K": [0.077, 0.54, 4.8, 36]}}, "undoped_seebeck_coefficient_microvolt_per_K": {"600 K": -345, "900 K": -224}, "undoped_seebeck_coefficient_with_scattering_by_density_of_states_microvolt_per_K": {"600 K": -528, "900 K": -352}, "undoped_seebeck_coefficient_by_axis_microvolt_per_K": {"a": {"600 K": -354, "900 K": -225}, "c": {"600 K": -330, "900 K": -221}}, "undoped_conductivity_over_relaxation_time_1e18_per_ohm_m_s": {"600 K": 0.0053, "900 K": 0.074}, "undoped_conductivity_over_relaxation_time_by_axis_1e18_per_ohm_m_s": {"a": {"600 K": 0.005, "900 K": 0.072}, "c": {"600 K": 0.0059, "900 K": 0.08}}, "undoped_carriers_of_each_sign_per_cm3": {"600 K": 1.6e+16, "900 K": 2.9e+17}, "fermi_level_below_the_valence_band_top_eV": {"300 K": [-0.04, 0.03, 0.14, 0.41], "600 K": [-0.16, -0.04, 0.11, 0.4], "900 K": [-0.31, -0.13, 0.07, 0.37]}, "conductivity_mass_in_electron_masses": {"300 K": [0.36, 0.4, 0.51, 0.73], "600 K": [0.47, 0.48, 0.54, 0.76], "900 K": [0.55, 0.56, 0.6, 0.82]}, "seebeck_mass_in_electron_masses": {"300 K": [0.38, 0.44, 0.72, 1.0], "600 K": [0.6, 0.62, 0.76, 1.0], "900 K": [0.74, 0.76, 0.83, 1.0]}, "highest_power_factor_over_relaxation_time_1e10_W_per_m_K2_s": {"300 K": 5.0, "600 K": 16, "900 K": 29}, "doping_at_that_power_factor_per_cm3": {"300 K": 2e+20, "600 K": 3e+20, "900 K": 4e+20}, "seebeck_coefficient_at_that_power_factor_microvolt_per_K": {"300 K": 77, "600 K": 110, "900 K": 129}, "with_a_coefficient_of_at_least_100_microvolt_per_K": {"highest_power_factor_over_relaxation_time_1e10_W_per_m_K2_s": {"300 K": 4.7}, "doping_at_that_power_factor_per_cm3": {"300 K": 8e+19}, "seebeck_coefficient_at_that_power_factor_microvolt_per_K": {"300 K": 101}}, "gap_of_these_bands_eV": 0.62}, "structure": {"cell": {"a": 6.327, "c": 12.05}, "sites": [["Ag", "4a", 0, 0, 0], ["Ga", "4b", 0, 0, 0.5], ["Te", "8d", 0.2684, 0.25, 0.125]], "relaxed_in": "r²SCAN+rVV10", "starting_structure": "a measured one from the Crystallography Open Database"}, "ground_state": {"method": "r²SCAN+rVV10", "program": "dft", "energy_above_hull_meV_per_atom": 0, "magnetic_order": "none"}, "notes_on_the_results": {"notes": ["The undoped crystal's own electrons and holes change the coefficient by 10 μV/K or more up to 10¹⁸ per cm³ at 900 K, and the second set's often at heavier doping and lower temperature too. Those values hang on the gap, and on giving electrons and holes the same relaxation time. r²SCAN usually makes a gap too narrow. HSE06 gives these bands a gap of 1.05 eV.", "The bands have a gap of 0.62 eV, against a gap of 0.80 eV without spin–orbit coupling.", "Within 0.3 eV of their top, the valence bands have maxima at Γ (one valley) and at Γ (one valley, 0.12 eV lower).", "The undoped values hang on the gap, and the coefficient above all on the assumption that electrons and holes have the same relaxation time. At 600 K they hold only for a perfect crystal, since a real one's defects can outnumber so few carriers. At 300 K the gap is too wide for the sums to give them.", "The highest power factor is sought among the dopings of 10¹⁷ to 10²¹ per cm³ that give the coefficient the carriers' own sign, and leave the Fermi level within 0.5 eV of the gap. At 300 K its coefficient is under 100 μV/K in size, so the carriers' own conduction of heat would leave a poor thermoelectric.", "The remaining notes are on the crystal's structure and ground state.", "Learned potentials relaxed some other structures of this formula and put them higher, and DFT didn't calculate them, so one may still be lower."]}, "run_times": {"this_property": ["r²SCAN single point, 2 runs (8 atoms): 5 s (36 k-points) and 12 s (147 k-points) on 4 vCPUs (AMD EPYC).", "r²SCAN single point with band energies, 2 runs (8 atoms, 5×5×5 k-mesh): 9 s (bands at 3 k-points) and 23 s (bands at 61 k-points) on 4 vCPUs (AMD EPYC).", "r²SCAN+SOC single point with band energies, 4 runs (8 atoms, 75 k-points): from 38 s (bands at 22 k-points) to 54 s (bands at 42 k-points) on 16 vCPUs, summing to 3.0 min.", "BoltzTraP2, band interpolation and Boltzmann transport (8 atoms, 10 bands, 111 irreducible k-points): 7 s on 4 vCPUs (Intel Xeon).", "BoltzTraP2, band interpolation and search for valleys (8 atoms, 10 bands, 111 irreducible k-points): 7 s on 4 vCPUs (Intel Xeon).", "Together these used 53 vCPU-minutes."]}}